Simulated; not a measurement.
{"what": "Modifying a surface, as before an etch: added HCl, on bare amorphous InGaZnO₄", "coverage": "14 HCl molecules in the cell, which is 12.0 per nm²", "series": "The coverage changes, through 1, 2, 4, 7, 9 and 14 in the cell.", "method": "Plane-wave PAW DFT in our DFT code, with a smooth cutoff centred on 570 eV, a Γ-centred 2×2 mesh, a dipole correction, and Gaussian smearing of 0.02 eV, extrapolated to zero. Slabs and gases were relaxed in r²SCAN+rVV10. RPBE, rev-vdW-DF2 and HSE06 are single points on the r²SCAN+rVV10 structures and lattice, and of those only rev-vdW-DF2 has dispersion. The cell keeps the untreated lattice, so a modified layer can be strained. Energies have no zero-point, thermal or spin–orbit terms, and none is a barrier. Each slab's energy had a search for lower electronic states, spin-polarised ones included (a lighter one in HSE06). Each gas is the lowest of a few shapes, in each functional's own lowest spin, which needn't be the measured ground state.", "starting_surface": "Ga₁₂In₁₂Zn₁₂H₆O₅₁, over 116.4 Å². The slab was cut from a glass that the learned potential PET-MAD-S 1.6 quenched from the melt, and that r²SCAN+rVV10 relaxed to zero stress. Its lower part is held, and carries three split water molecules. That potential placed the water, and annealed the slab, and r²SCAN+rVV10 then chose among several forms. This is one patch of 1.2 nm² of one glass, whose sites differ from each other and from other patches'.", "search": "Basin hopping with short anneals, on the learned potentials PET-MAD-XS and PET-MAD-S (1.6), which have no spin, tried 12,051 structures, with the added atoms on the surface, in its bonds and beneath it. From the lowest, 400 more were tried on another learned potential. The lowest structures at a neighbouring coverage (after a further search) and with other added elements were also tried here, first on a learned potential. The structure shown was missed by this coverage's own search, and found by a further search from a neighbouring coverage's lowest. The surface's own atoms could move, but none was added or lost. A structure didn't count if a molecule had come off (but for a hydride that hydrogen bonds hold), if two like added atoms had bonded, if one lay among the held atoms, or if it stood over 6 Å above the starting top. DFT calculated 25 of them and relaxed 22, with PET-MAD-S choosing the optimiser's steps. The lowest in this cell needn't be the real surface's form, nor one that it can reach.", "known_errors": "This surface's values haven't been checked against measurements. On elemental metals, r²SCAN+rVV10 overbound 14 measured adatoms by a mean 12% of their bonds (0.41 eV), and RPBE erred by 5%. Against nine measured enthalpies of reactions among main-group gases, the bare electronic energies were off by a mean 2% (0.16 eV) in r²SCAN+rVV10, 8% in RPBE, 5% in rev-vdW-DF2 and 2% in HSE06. Against four of tungsten's fluorides, which also lack spin–orbit coupling, r²SCAN+rVV10 overbound by a mean 7% (0.9 eV). Removal energies haven't been checked against measurements, and aren't etch rates. They can jump by several eV between coverages, with how well the hole heals. Of about 1,600 whose remaining atoms another calculation also reached, a fifth were over 10% lower with the rest in its lowest known form. RPBE's removal energies can be far below the others'. In one test each on Si, TiN and HfO₂, relaxing the slabs in RPBE at its own volume raised them by 1, 5 and 19% (up to 0.65 eV), which closed under a fifth of that difference. A second search, twice as hard and from another seed, ended over 0.05 eV a cell above or below the first in 3 of 78 plain overlayers, and in 33 of 76 rebuilt layers. Those 33 differed by a median 3% of the mean reaction energy (0.04 eV), and four by over 10%. On the same structures and one k-point, VASP differed from our DFT code by a mean 0.7% in both 173 reaction energies (0.01 eV) and 100 removal energies (0.03 eV). Lower structures can still have been missed. A rebuilt layer's shift of levels depends on the structure that its search ended in, which all the methods share. In 76 such layers a second search moved it by a mean 22% (0.24 eV) in r²SCAN+rVV10, and by up to 2 eV, with a change of sign. It moved 78 plain overlayers' shifts by a mean 4%, and seven of those by 0.05 to 0.5 eV.", "lowest_structure_in_r²SCAN+rVV10": "Back bonds broken in the cell: 19. Added atoms that lie beneath a neighbour, other than H on N, O or a halogen: 6. Atoms other than H, N, O, S and halogens that lie over 1.2 Å from the starting places that they best match: 1 Ga (up to 2.0 Å), 1 In (up to 6.6 Å; 1 lifted by over 1.5 Å, and at most 4.4) and 3 Zn (up to 7.2 Å; 3 lifted by over 1.5 Å, and at most 5.7). Still whole: 0 of the 14 HCl. New bonds among the surface's own atoms: 1 In–O, 2 Zn–O and 2 Ga–O. Formed, and still on the surface: 3 H₂O (2 bonded to an atom of the surface).", "reaction_energies_eV (negative is downhill)": [{"reaction": "HCl(g) → HCl(surface, split or whole)", "mean_from_the_starting_surface": {"r²SCAN+rVV10": -1.54, "RPBE": -1.06, "rev-vdW-DF2": -1.39, "HSE06": -1.38}, "methods_on_its_sign": "they agree", "mean_from_9_to_14_in_the_cell": {"r²SCAN+rVV10": -1.1, "RPBE": -1.03, "rev-vdW-DF2": -1.05, "HSE06": -1.14}}], "taking_off_an_atom": {"about": "The energy to take one atom of the surface into the gas, alone or with ligands from within 5 Å. PET-MAD-S ranked up to 12 unlike atoms that have enough within that reach, mostly with only their own and the nearest others, and DFT relaxed what the easiest of those left behind. That had no further search, so each value is an upper bound on its reaction's energy in this cell. A lone atom was taken from a modified site. Bonds and moves are net changes, since a like atom can drop into the hole. Only these products were tried.", "from_this_surface": [{"leaves_as": "InCl₃(g)", "its_unpaired_electrons_in_r²SCAN+rVV10": 0, "energy_eV": {"r²SCAN+rVV10": 2.26, "RPBE": 0.95, "rev-vdW-DF2": 1.91, "HSE06": 1.49}, "methods_on_the_sign": "they agree", "bonds_cut": {"In–Cl": 2, "Zn–Cl": 1}, "net_bonds_gained_by_the_rest": {"Zn–Cl": 1}, "its_ligands": "It had 3 of its 3 ligands already.", "atoms_tried": 1, "largest_move_of_the_rest_Å": 2.3}, {"leaves_as": "GaCl₃(g)", "its_unpaired_electrons_in_r²SCAN+rVV10": 0, "energy_eV": {"r²SCAN+rVV10": 3.35, "RPBE": 1.18, "rev-vdW-DF2": 2.88, "HSE06": 2.26}, "methods_on_the_sign": "they agree", "bonds_cut": {"Ga–O": 3, "Ga–Cl": 1, "In–Cl": 1, "Zn–Cl": 2}, "net_bonds_gained_by_the_rest": {"Zn–O": 1, "Zn–Cl": 1, "Ga–O": 1}, "its_ligands": "It had 1 of its 3 ligands, and took 2 from other atoms.", "atoms_tried": 4, "largest_move_of_the_rest_Å": 3.79}, {"leaves_as": "ZnCl₂(g)", "its_unpaired_electrons_in_r²SCAN+rVV10": 0, "energy_eV": {"r²SCAN+rVV10": 2.2, "RPBE": 1.05, "rev-vdW-DF2": 1.86, "HSE06": 1.6}, "methods_on_the_sign": "they agree", "bonds_cut": {"Zn–Cl": 3}, "net_bonds_gained_by_the_rest": {"Zn–Cl": 1}, "its_ligands": "It had 2 of its 2 ligands already.", "atoms_tried": 3, "largest_move_of_the_rest_Å": 1.68}, {"leaves_as": "H₂O(g)", "its_unpaired_electrons_in_r²SCAN+rVV10": 0, "energy_eV": {"r²SCAN+rVV10": 1.08, "RPBE": 0.63, "rev-vdW-DF2": 0.98, "HSE06": 0.86}, "methods_on_the_sign": "they agree", "bonds_cut": {"Zn–O": 1}, "net_bonds_gained_by_the_rest": {"Zn–O": 1}, "its_ligands": "It had 2 of its 2 ligands already.", "atoms_tried": 2, "largest_move_of_the_rest_Å": 0.8}]}, "the_modified_layer": {"about": "All in r²SCAN+rVV10, as means over each group. For the surface's own atoms, two numbers are the values before and after the modification. Bonds are judged by distance. A back bond joins two of the starting surface's atoms, other than H and terminal groups, and counts as broken once it's 25% longer or another atom has gone into it. ICOHP (more negative for a stronger covalent bond, and not a bond energy) and the bond order ICOBI come from our DFT code's own, still provisional projection, and compare only between bonds of the same elements. Bader's charges are left out where their basins are in doubt. Löwdin's depend on the projection, and show only trends.", "added_atoms": [{"atoms": "2 Cl, bonded to 1 In", "height_over_those_Å": 0.9, "Bader_charge_e": -0.6, "Löwdin_charge_e": -0.32, "Cl–In": {"length_Å": 2.369, "ICOHP_eV": -5.38, "ICOBI": 0.75}}, {"atoms": "2 Cl, bonded to 1 Ga", "height_over_those_Å": 1.81, "Bader_charge_e": -0.6, "Löwdin_charge_e": -0.25, "Cl–Ga": {"length_Å": 2.139, "ICOHP_eV": -7.25, "ICOBI": 0.91}}, {"atoms": "2 Cl, bonded to 2 Zn, with at least one of those over 0.6 Å above it", "height_over_those_Å": 0.07, "Bader_charge_e": -0.62, "Löwdin_charge_e": -0.59, "Cl–Zn": {"length_Å": 2.339, "range_Å": [2.25, 2.43], "ICOHP_eV": -1.57, "ICOBI": 0.23}}, {"atoms": "2 Cl, bonded to 1 In and 1 Zn", "height_over_those_Å": 1.4, "Bader_charge_e": -0.59, "Löwdin_charge_e": -0.4, "Cl–In": {"length_Å": 2.526, "range_Å": [2.47, 2.58], "ICOHP_eV": -3.92, "ICOBI": 0.54}, "Cl–Zn": {"length_Å": 2.306, "range_Å": [2.26, 2.36], "ICOHP_eV": -1.59, "ICOBI": 0.24}}, {"atoms": "1 Cl, bonded to 1 In and 1 Zn, with at least one of those over 0.6 Å above it", "height_over_those_Å": -0.89, "Bader_charge_e": -0.62, "Löwdin_charge_e": -0.46, "Cl–In": {"length_Å": 2.652, "ICOHP_eV": -3.02, "ICOBI": 0.42}, "Cl–Zn": {"length_Å": 2.287, "ICOHP_eV": -1.58, "ICOBI": 0.24}}, {"atoms": "1 Cl, bonded to 1 In and 2 Zn, with at least one of those over 0.6 Å above it", "height_over_those_Å": 0.13, "Bader_charge_e": -0.67, "Löwdin_charge_e": -0.47, "Cl–In": {"length_Å": 2.816, "ICOHP_eV": -2.15, "ICOBI": 0.28}, "Cl–Zn": {"length_Å": 2.5, "range_Å": [2.36, 2.64], "ICOHP_eV": -1.02, "ICOBI": 0.15}}, {"atoms": "1 Cl, bonded to 1 Zn, with at least one of those over 0.6 Å above it", "height_over_those_Å": -1.35, "Bader_charge_e": -0.65, "Löwdin_charge_e": -0.57, "Cl–Zn": {"length_Å": 2.224, "ICOHP_eV": -2.04, "ICOBI": 0.31}}, {"atoms": "1 Cl, bonded to 1 Zn", "height_over_those_Å": -0.53, "Bader_charge_e": -0.64, "Löwdin_charge_e": -0.54, "Cl–Zn": {"length_Å": 2.197, "ICOHP_eV": -2.37, "ICOBI": 0.35}}, {"atoms": "1 Cl, bonded to 1 In, with at least one of those over 0.6 Å above it", "height_over_those_Å": -1.95, "Bader_charge_e": -0.61, "Löwdin_charge_e": -0.33, "Cl–In": {"length_Å": 2.394, "ICOHP_eV": -4.89, "ICOBI": 0.7}}, {"atoms": "1 Cl, bonded to 2 Zn", "height_over_those_Å": 1.33, "Bader_charge_e": -0.59, "Löwdin_charge_e": -0.58, "Cl–Zn": {"length_Å": 2.276, "ICOHP_eV": -1.82, "ICOBI": 0.27}}, {"atoms": "14 H, bonded to 1 O", "height_over_those_Å": 0.37, "Bader_charge_e": 0.63, "Löwdin_charge_e": 0.4, "H–O": {"length_Å": 0.985, "range_Å": [0.97, 1.02], "ICOHP_eV": -9.0, "ICOBI": 0.72}}], "lowest_and_highest_added_atom_over_the_starting_top_Å": [-3.88, 4.98], "mean_distance_to_the_nearest_like_added_atom_Å": {"H": 2.31, "Cl": 3.52}, "the_surface's_atoms": [{"atoms": "2 Ga, bonded to 1 Cl of the added atoms", "rise_Å": -0.04, "Bader_charge_e": [1.9, 1.88], "change_of_Löwdin_charge_e": -0.17, "back_bonds_an_atom": {"before": 4.0, "kept": 2.5, "broken": 1.5, "new": {"O": 0.5}}, "kept_back_bonds": {"to": "O", "length_Å": [1.88, 1.866], "ICOHP_eV": [-5.47, -5.65], "ICOBI": [0.583, 0.592]}}, {"atoms": "2 In, bonded to 1 Cl of the added atoms", "rise_Å": -0.02, "Bader_charge_e": [1.92, 1.93], "change_of_Löwdin_charge_e": -0.03, "back_bonds_an_atom": {"before": 4.5, "kept": 4.0, "broken": 0.5}, "kept_back_bonds": {"to": "O", "length_Å": [2.123, 2.13], "ICOHP_eV": [-4.25, -4.03], "ICOBI": [0.52, 0.483]}}, {"atoms": "1 lifted In, bonded to 5 Cl of the added atoms", "rise_Å": 4.38, "Bader_charge_e": [1.84, 1.7], "change_of_Löwdin_charge_e": -0.46, "back_bonds_an_atom": {"before": 4.0, "kept": 0.0, "broken": 4.0}}, {"atoms": "8 O, bonded to 1 H of the added atoms", "rise_Å": -0.2, "Bader_charge_e": [-1.27, -1.29], "change_of_Löwdin_charge_e": 0.1, "back_bonds_an_atom": {"before": 2.8, "kept": 1.8, "broken": 1.0, "new": {"Zn": 0.2, "In": 0.1}}, "kept_back_bonds": {"to": "Ga, In, Zn", "length_Å": [1.92, 1.959], "ICOHP_eV": [-5.54, -4.76], "ICOBI": [0.616, 0.503]}}, {"atoms": "1 O, bonded to 2 H of the added atoms", "rise_Å": 0.4, "Bader_charge_e": [-1.22, -1.22], "change_of_Löwdin_charge_e": 0.1, "back_bonds_an_atom": {"before": 2.0, "kept": 0.0, "broken": 2.0}}, {"atoms": "2 lifted O, bonded to 2 H of the added atoms", "rise_Å": 2.47, "Bader_charge_e": [-1.25, -1.22], "change_of_Löwdin_charge_e": 0.4, "back_bonds_an_atom": {"before": 3.0, "kept": 0.5, "broken": 2.5, "new": {"Ga": 0.5}}, "kept_back_bonds": {"to": "Zn", "length_Å": [1.828, 2.023], "ICOHP_eV": [-3.0, -1.63], "ICOBI": [0.412, 0.191]}}, {"atoms": "1 Zn, bonded to 2 Cl of the added atoms", "rise_Å": 0.81, "Bader_charge_e": [1.28, 1.28], "change_of_Löwdin_charge_e": -0.02, "back_bonds_an_atom": {"before": 3.0, "kept": 2.0, "broken": 1.0}, "kept_back_bonds": {"to": "O", "length_Å": [1.825, 1.989], "ICOHP_eV": [-2.79, -1.6], "ICOBI": [0.376, 0.203]}}, {"atoms": "1 lifted Zn, bonded to 3 Cl of the added atoms", "rise_Å": 3.23, "Bader_charge_e": [1.33, 1.32], "change_of_Löwdin_charge_e": -0.03, "back_bonds_an_atom": {"before": 3.0, "kept": 0.0, "broken": 3.0, "new": {"O": 2.0}}}, {"atoms": "2 lifted Zn, bonded to 4 Cl of the added atoms", "rise_Å": 5.65, "Bader_charge_e": [1.28, 1.18], "change_of_Löwdin_charge_e": -0.1, "back_bonds_an_atom": {"before": 3.5, "kept": 0.0, "broken": 3.5}}], "broken_back_bonds_in_the_cell": 19, "held_by_hydrogen_bonds_alone": {"H₂O": 1}}, "levels_eV": {"about": "The edges are the highest filled and lowest empty levels on the mesh, from the vacuum over the top face. The whole slab's are often states of its untreated back, so the upper half's take only levels with a third or more of their weight above about the starting slab's middle, and can jump by 1 eV or more as a level crosses that share. They are a thin slab's, which may be surface states, and aren't the bulk's ionisation energy or electron affinity.", "edges": {"r²SCAN+rVV10": {"before": {"whole_slab": [-7.22, -5.3], "upper_half": [-7.22, -5.3]}, "after": {"whole_slab": [-7.83, -5.55], "upper_half": [-7.83, -4.14]}}, "HSE06": {"before": {"whole_slab": [-8.01, -4.99], "upper_half": [-8.01, -4.99]}, "after": {"whole_slab": [-8.5, -5.3], "upper_half": [-8.5, -3.91]}}}, "rise_of_the_vacuum_level_over_the_held_atoms'_potential": {"r²SCAN+rVV10": 0.45, "RPBE": 0.51, "rev-vdW-DF2": 0.4, "HSE06": 0.5}}, "other_structures": {"others_that_r²SCAN+rVV10_relaxed_to_within_0.01_to_0.2_eV_a_cell": 2, "some_with_other_sites_or_bonds (which needn't be the next lowest)": [{"r²SCAN+rVV10_energy_above_this_one_eV_a_cell": 0.41, "added_atoms": "14 H bonded to 1 O; 2 Cl bonded to 1 In; 2 Cl bonded to 1 In and 1 Zn; 2 Cl bonded to 1 In and 1 Zn, with at least one of those over 0.6 Å above it; 2 Cl bonded to 2 Zn; 2 Cl bonded to 2 Zn, with at least one of those over 0.6 Å above it; 1 Cl bonded to 1 Ga; 1 Cl bonded to 1 Ga and 1 In; 1 Cl bonded to 1 Ga and 1 Zn; 1 Cl bonded to 1 Zn. Broken bonds of the surface's own: 20. New ones: 5."}, {"r²SCAN+rVV10_energy_above_this_one_eV_a_cell": 0.45, "added_atoms": "14 H bonded to 1 O; 3 Cl bonded to 1 In and 1 Zn, with at least one of those over 0.6 Å above it; 2 Cl bonded to 1 In; 2 Cl bonded to 2 Zn; 2 Cl bonded to 2 Zn, with at least one of those over 0.6 Å above it; 1 Cl bonded to 1 Ga; 1 Cl bonded to 1 Ga and 1 In; 1 Cl bonded to 1 Ga and 1 Zn; 1 Cl bonded to 1 In and 1 Zn; 1 Cl bonded to 1 Zn. Broken bonds of the surface's own: 20. New ones: 5."}]}, "structure": {"about": "Relaxed in r²SCAN+rVV10, in Cartesian Å, and without its 34 deepest atoms.", "cell": [[10.829, 0.0, 0.0], [0.318, 10.751, 0.0], [0.0, 0.0, 31.0]], "added": ["Cl 8.10 4.21 18.33", "Cl 1.11 4.07 18.20", "Cl 4.74 3.47 17.96", "Cl 6.21 0.68 16.24", "Cl 9.37 2.32 15.91", "Cl 9.97 6.00 15.63", "Cl 3.24 5.60 15.37", "Cl 2.24 2.37 15.10", "H 2.12 7.51 15.08", "H 0.60 7.65 14.96", "Cl 6.48 4.24 14.67", "H 5.19 0.91 14.27", "H 0.18 5.01 14.14", "H 7.90 3.21 13.63", "Cl 8.86 9.74 13.60", "Cl 5.62 8.08 13.56", "H 4.01 0.35 13.43", "H 9.29 2.50 13.30", "H 4.09 2.50 12.93", "H 5.71 0.30 12.14", "Cl 2.78 9.84 12.11", "Cl 2.98 6.28 11.96", "Cl 0.52 2.09 11.75", "H 8.29 5.80 11.50", "H 8.53 0.70 11.34", "H 2.48 10.25 10.10", "H 4.63 7.94 9.77", "H 10.90 5.30 9.48"], "others": ["Zn 10.04 4.23 16.98", "Zn 2.86 3.78 16.75", "In 6.88 2.91 16.62", "O 1.43 8.05 14.65", "Zn 2.50 4.25 13.58", "O 4.77 0.96 13.39", "O 0.59 4.63 13.32", "O 8.40 2.67 12.96", "Zn 1.59 8.07 12.63", "O 3.77 3.31 12.47", "O 10.67 7.28 12.31", "Ga 10.69 5.51 11.89", "Ga 9.41 8.57 11.88", "O 8.86 5.03 11.67", "Ga 6.29 8.74 11.67", "O 6.43 10.56 11.37", "Ga 8.15 3.27 11.12", "O 7.87 7.93 11.02", "O 6.36 3.02 10.91", "Ga 4.53 3.31 10.81", "O 10.41 9.56 10.76", "O 8.44 1.34 10.61", "O 0.71 5.20 10.27", "O 5.57 8.15 10.06", "O 4.23 1.72 9.87", "In 6.38 1.19 9.71", "In 10.45 1.83 9.57", "O 4.20 4.57 9.55", "O 9.04 3.44 9.45", "In 2.49 5.66 9.25", "O 7.14 5.68 9.21", "Ga 7.13 7.53 9.17", "O 2.35 10.51 9.16", "Ga 10.25 9.24 9.04", "O 3.34 7.51 8.91", "Ga 2.85 1.38 8.73", "O 1.36 2.47 8.47", "Ga 8.60 4.92 8.44", "O 9.91 0.21 8.41", "O 8.77 8.23 8.32", "Zn 5.68 4.55 8.30", "O 10.32 5.48 8.15", "O 6.53 0.06 8.02", "Zn 2.42 8.98 7.97", "O 6.47 2.80 7.96", "O 0.61 8.37 7.93", "O 6.29 7.77 7.38", "Zn 4.38 7.15 7.38", "O 2.18 5.18 7.18", "O 3.68 0.93 7.12", "In 0.57 3.85 6.89", "In 10.23 7.10 6.84", "In 7.68 9.35 6.78", "Zn 8.08 2.97 6.75", "O 9.91 2.41 6.73", "Ga 10.22 0.60 6.68", "O 8.09 4.94 6.62", "In 5.63 1.43 6.60", "O 4.99 5.46 6.58"]}, "run_times": ["r²SCAN+rVV10 relaxation of the starting surface in our DFT code, with other functionals' single points (93 atoms): 1,005 s on 16 vCPUs (Intel Xeon).", "r²SCAN+rVV10 relaxations of a gas in our DFT code, with other functionals' single points, 5 runs (2 to 4 atoms): 89 to 800 s each on 8 vCPUs (AMD EPYC, Intel Xeon).", "relaxations with the treatment undone, on the learned potential PET-MAD-S (1.6): 25 s on 16 vCPUs (Intel Xeon 6975P-C).", "HSE06 single points in our DFT code, from r²SCAN+rVV10's states (93 atoms): 36 s on one H200.", "basin hopping on the learned potentials PET-MAD-XS and PET-MAD-S (1.6), 4 runs (121 atoms): 2,060 to 5,163 s each on 16 vCPUs (AMD EPYC).", "random changes to structures, with no calculation, 2 runs: 10 s each on 4 vCPUs (Intel Xeon).", "relaxations with a learned potential, and not DFT, 6 runs (121 atoms): 2 to 34 s each on one shared H100.", "r²SCAN+rVV10 relaxations of a coverage's candidates in our DFT code, with other functionals' single points, 3 runs (121 atoms): 908 to 2,252 s each on 16 vCPUs (AMD EPYC, AMD EPYC 9755, Intel Xeon 6975P-C).", "r²SCAN+rVV10 relaxations of the surfaces that products leave behind, in our DFT code, with other functionals' single points (117 atoms): 4,801 s on 16 vCPUs (Intel Xeon 6975P-C).", "HSE06 single points in our DFT code, from r²SCAN+rVV10's states (121 atoms): 143 s on one H100."]}